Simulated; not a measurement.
{"formula": "YTiC2", "space_group": "P6_3/mmc", "property": "Bader charges", "method": {"name": "r²SCAN, with Bader's analysis of the density", "program": "our DFT code", "known_error": "In our tests on over 100 crystals, our DFT code's and VASP's mean charges of an element differed by 0.01 e in the median, and by about 0.3 e at most, in perchlorates, where our DFT code's match a calculation with all the electrons."}, "notes": ["A Bader charge is not an oxidation state: in a salt it's usually smaller, and in an alloy it also counts how the atoms share the space.", "Our own script averages the atoms' charges, and gives any maximum of the density on a bond between two like atoms of a non-metal or metalloid to those atoms.", "Electrons between the atoms, as in an electride, count as an atom's unless the density has a maximum there."], "values": {"mean_charges_e": {"Y": 1.7, "Ti": 1.55, "C": -1.63}, "mean_basin_volumes_Å3": {"Y": 14.1, "Ti": 9.4, "C": 14.0}}, "structure": {"cell": {"a": 3.485, "c": 9.81}, "sites": [["Y", "2a", 0, 0, 0], ["Ti", "2c", "1/3", "2/3", 0.25], ["C", "4f", "1/3", "2/3", 0.6682]], "relaxed_in": "r²SCAN", "starting_structure": "a calculated one from the Open Quantum Materials Database"}, "ground_state": {"method": "r²SCAN", "program": "our DFT code", "energy_above_hull_meV_per_atom": 68, "magnetic_order": "none"}, "run_times": {"this_property": ["Our DFT code, r²SCAN single point with Bader charges (8 atoms, 980 k-points): 9 s on 4 vCPUs (AMD EPYC)."]}}